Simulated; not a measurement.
{"formula": "YTiO3", "space_group": "Pnma", "property": "relaxed structure and ground state", "method": {"name": "r²SCAN0", "program": "dft", "in_general": "The crystal is relaxed with density functional theory in a plane-wave PAW code, using r²SCAN0, a hybrid of r²SCAN with a quarter of exact exchange, with spin. DFT starts from a learned potential's guess (PET-MAD or PET-OMat) where that lies near the starting structure, and from the starting structure too where the guess goes far. A few collinear magnetic orders are tried wherever a moment survives, and the relaxation keeps the starting symmetry unless such an order lowers it. All this is at 0 K, for perfectly ordered crystals, without zero-point energy, spin–orbit coupling, a Hubbard U or long-range dispersion forces. Here r²SCAN relaxes each crystal first and searches its magnetic orders. r²SCAN0 then relaxes it again on a coarser k-mesh, and its energy is corrected to the usual mesh by the change that r²SCAN shows between the two. In HSE06, where we tested it, that leaves an error of about 2 meV per atom in an insulator, and up to 20 in a metal. Where both functionals give a crystal no moments and a gap of over 0.15 eV, and r²SCAN shows that the coarser mesh displaces its structure, that is corrected in the same way."}, "structure": {"cell": {"a": 5.687, "b": 7.569, "c": 5.313}, "sites": [["Y", "4c", 0.0742, 0.25, 0.4774], ["Ti", "4a", 0, 0, 0], ["O", "4c", 0.4567, 0.25, 0.6228], ["O", "8d", 0.1895, 0.5581, 0.6907]], "relaxed_in": "r²SCAN0", "starting_structure": "a measured one from the Crystallography Open Database", "before_relaxation": {"space_group": "Pnma", "cell": {"a": 5.689, "b": 7.609, "c": 5.335}, "sites": [["Y", "4c", 0.0734, 0.25, 0.4789], ["Ti", "4a", 0, 0, 0], ["O", "4c", 0.4575, 0.25, 0.6209], ["O", "8d", 0.1906, 0.5582, 0.6903]]}}, "values": {"volume_Å3_per_atom": 11.43, "density_g_per_cm3": 5.37, "band_gap_eV": 3.38, "least_direct_gap_eV": 3.42, "magnetic_order": "ferromagnetic", "net_spin_moment_μB_per_formula_unit": 1.0, "largest_atomic_spin_moment_μB": 0.69}, "measured": ["Measured at 293 K: a = 5.689 Å, b = 7.609 Å and c = 5.335 Å (Hester et al., Acta Crystallographica B, 1997; COD 2101923). The relaxed volume is 1.0% smaller. In the measured cell, the relaxed fractional coordinates put every atom within 0.02 Å of its measured place."], "notes_on_the_results": {"notes": ["Relaxed YTiO₃: space group Pnma, 20 atoms in the primitive cell, 11.43 Å³ per atom, 5.37 g/cm³", "Neighbours: Y has 8 O at 2.23 to 2.67 Å [1 more O at 3.26 Å]. Ti has 6 O (2 at 2.01, 2 at 2.02 and 2 at 2.08 Å) [TiO₆ octahedron, angles 86 to 94°]. O1 has 2 Ti at 2.02 Å (140° apart) and 2 Y at 2.23 and 2.31 Å. O2 has 2 Ti at 2.01 and 2.08 Å and 3 Y (1 at 2.27, 1 at 2.50 and 1 at 2.67 Å). The shortest Y–Ti distance is 3.08 Å, Y–Y 3.73 Å and Ti–Ti 3.78 Å.", "Formation energy: −3.685 eV per atom, from hcp Y (space group P6_3/mmc, antiferromagnetic in the lowest state that our search found in r²SCAN0, unlike the real metal), ω-Ti (space group P6/mmm; r²SCAN0 puts this form 25 meV per atom lower than hcp Ti) and O₂ molecules.", "Magnetism: ferromagnetic, with a net moment of 1.00 μB per formula unit (μ₀M = 0.204 T). The pairs that O bridges at over 140° are Ti–O–Ti at 3.89 Å (144°). The moments within atomic spheres, whose radii are about 0.4 of each atom's shortest bond and so grow with it, are Ti 0.69 μB. r²SCAN searched the magnetic orders from 18 collinear starts, and its best with opposed spins was then relaxed in r²SCAN0 too. In r²SCAN0 that lies 2.7 meV per Ti above parallel spins. In r²SCAN itself, the best order with opposed spins lies 10.2 meV per Ti above parallel spins. The parallel state has little or no gap there.", "r²SCAN had relaxed the crystal to 11.50 Å³ per atom.", "Band gap (r²SCAN0): 3.38 eV, indirect, from a point near k = (0.33, 0.33, 0) to Γ. Both edges belong to the majority spin. The least direct gap within one spin is 3.42 eV, at Γ. On this structure r²SCAN's gap is 0.15 eV, from a point near k = (0.42, 0.39, 0) to Γ, and its least direct gap within one spin is 0.28 eV. Here k is in the reciprocal axes of the conventional cell."]}, "run_times": {"this_calculation": ["r²SCAN single point, 7 runs (20 atoms): from 7 s (72 k-points, light settings) to 30 s (36 k-points, spin-polarised) on 4 vCPUs, summing to 2.3 min.", "r²SCAN single point, 23 runs (spin-polarised): from 7 s (20 atoms, 72 k-points, light settings) to 40 s (40 atoms, 100 k-points) on 16 vCPUs, summing to 8.4 min.", "r²SCAN relaxation, 2 runs (20 atoms, spin-polarised): 2.4 min (200 k-points, 4 steps) and 2.5 min (180 k-points, 7 steps) on 16 vCPUs (Intel Xeon).", "r²SCAN+U single point, 20 runs: from 5 s (20 atoms, 24 k-points, light settings) to 36 s (40 atoms, 18 k-points, spin-polarised, light settings) on 4 vCPUs (AMD EPYC), summing to 6.7 min.", "r²SCAN+U single point, 7 runs (spin-polarised): from 15 s (40 atoms, 16 k-points, light settings) to 73 s (40 atoms, 100 k-points) on 16 vCPUs, summing to 3.8 min.", "r²SCAN+U search for the lowest filling of the orbitals, 2 runs (20 atoms, 18 k-points, spin-polarised, light settings): 7 to 88 s each on 4 vCPUs (AMD EPYC).", "r²SCAN0 single point, 5 runs (20 atoms, spin-polarised): from 85 s (36 k-points) to 6.6 min (32 k-points) on 16 vCPUs, summing to 17 min.", "PBEsol+U single point, 4 runs (20 atoms, 18 k-points, spin-polarised): 6 to 9 s each on 4 vCPUs (AMD EPYC), summing to 29 s.", "PBEsol+U search for the lowest filling of the orbitals, 2 runs (20 atoms, 18 k-points, spin-polarised, light settings): 42 to 74 s each on 4 vCPUs (AMD EPYC).", "r²SCAN0 relaxation, 2 runs (20 atoms, 32 k-points, spin-polarised, 6 steps): 13 to 14 min each on 16 vCPUs.", "r²SCAN single point with band energies, 2 runs (20 atoms, 180 k-points, spin-polarised): 17 s (bands at 25 k-points) and 25 s (bands at 117 k-points) on 16 vCPUs (AMD EPYC).", "r²SCAN0 single point with band energies (20 atoms, 36 k-points, bands at 4 k-points, spin-polarised): 2.5 min on 16 vCPUs (AMD EPYC).", "Together these used 18 vCPU-hours."]}}